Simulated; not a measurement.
{"formula": "La3In4Ge", "space_group": "I4/mcm", "property": "electric field gradients and quadrupole couplings", "method": {"name": "r²SCAN", "program": "dft", "known_error": "In our tests on 74 crystals, 83 quadrupole couplings of various elements lay typically 10% from the measured ones, and within 25% four times in five, though small ones can be far off."}, "notes": ["The gradients are for atoms at rest. Vzz is the tensor's principal value of largest size. A coupling is the size of eQVzz/h, for the isotope's tabulated quadrupole moment Q (Stone, IAEA, INDC(NDS)-0833, 2021). A site's number counts its element's sites in the structure's order.", "Spin–orbit coupling is left out, which can move the gradients at and beside In. In our tests it moved some heavy elements' by next to nothing, and Bi's in Bi₂Se₃ by over half."], "caution": "Some of these results are doubtful; see the notes after them.", "structure": {"cell": {"a": 8.683, "c": 12.168}, "sites": [["La", "4a", 0, 0, 0.25], ["La", "8h", 0.166, 0.666, 0], ["In", "16l", 0.1423, 0.6423, 0.3149], ["Ge", "4c", 0, 0, 0]], "relaxed_in": "r²SCAN", "starting_structure": "a calculated one from the Materials Project"}, "values": {"sites": {"La1": {"Vzz_1e21_V_per_m2": -5.4, "asymmetry": 0.0, "isotope": "139La", "quadrupole_coupling_size_MHz": 26.9, "highest_NQR_line_MHz": 5.77}, "La2": {"Vzz_1e21_V_per_m2": -5.08, "asymmetry": 0.03, "isotope": "139La", "quadrupole_coupling_size_MHz": 25.3, "highest_NQR_line_MHz": 5.42}, "In": {"Vzz_1e21_V_per_m2": 6.18, "asymmetry": 0.6, "Vzz_axis": "at 60° to its shortest bond (to In)", "isotope": "115In", "quadrupole_coupling_size_MHz": 115, "highest_NQR_line_MHz": 18.7}, "Ge": {"Vzz_1e21_V_per_m2": 1.08, "asymmetry": 0.0, "isotope": "73Ge", "quadrupole_coupling_size_MHz": 5.14, "highest_NQR_line_MHz": 0.857}}}, "ground_state": {"method": "r²SCAN", "program": "dft", "energy_above_hull_meV_per_atom": 10, "magnetic_order": "none"}, "notes_on_the_results": {"notes": ["By Löwdin's projections, In's p orbital along the axis of Vzz holds 0.64 electrons, and the two across it 0.75 each on average. These counts move charge from anions to cations, so they compare only between sites with like neighbours, and to about 0.03 electron. In our tests an imbalance of under 0.2 electron followed the gradient poorly.", "At La1, La2 and Ge, a coarser mesh of k-points may change the gradient by up to a quarter, or by 0.04 × 10²¹ V/m² where it is small."]}, "run_times": {"this_property": ["r²SCAN single point with electric field gradients (16 atoms, 432 k-points): 19 s on 16 vCPUs (AMD EPYC).", "r²SCAN single point with electric field gradients (16 atoms, 192 k-points): 35 s on 4 vCPUs (AMD EPYC).", "r²SCAN single point (16 atoms, 192 k-points): 72 s on 4 vCPUs (AMD EPYC).", "Together these used 12 vCPU-minutes."]}}